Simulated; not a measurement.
{"material": "YIr₂ on Ge(110)", "family": "metallic compounds on silicon and germanium", "design": {"semiconductor": "Ge", "face": "(110)", "contact": "YIr2"}, "name": "YIr₂ on Ge(110)", "semiconductor": "Ge", "semiconductor_face": "(110)", "contact": "YIr2", "contact_structure": "relaxed from COD 2310885", "contact_space_group": "Fd-3m", "spin": "none, so any magnetic order is left out", "terminating_element": null, "segregated_element": null, "method": "Periodic cells of alternating semiconductor and contact, each with two interfaces and its own orientation of the contact, which takes the strain. The learned potential PET-MAD chose each cell's endings and arrangement. Our DFT code then relaxed all but the semiconductor's middle in r²SCAN (PAW, 480 eV). A barrier joins r²SCAN's Fermi level to the bulk's HSE06 band edges through the electrostatic potential in that middle, with spin–orbit coupling in the valence edge. It and the interface energy are means of the cell's two interfaces. The interface energy is against the bulk semiconductor and the strained contact, whose strain energy is the learned potential's, at the chemical potentials given, which are in the middle of any range that is left free, and against the pure element for any added atoms. That with no reservoir has each cell at the potentials that favour it least, of those that the two crystals allow. A relaxation has settled once its forces are under 0.12 eV/Å and the next step promises under 0.03 eV, or once they are under 0.35 eV/Å and two steps have gained under 0.03 eV.", "check_against_measurements": {"summary": "This method failed its comparison with measurements on such contacts. Against published barriers of 12 compound contacts on Si and Ge, half of them sputtered nitrides and most with one reading, it was 0.30 eV off (root mean square). The difference between two contacts was 0.36 eV off, which is worse than the 0.26 eV of predicting none, and had the right sign in only 7 of 18 pairs that differ by 0.2 eV or more. Three of the nitrides, including the worst miss, had an amorphous layer at the interface, which the calculation lacks, but it fails without them too. SiGe and interface energies are unchecked. So these values are this method's, and aren't known to be a real contact's.", "properties": {}}, "known_limit": "In the comparison with measurements, six of the seven contacts on Ge whose electron barriers were calculated under 0.35 eV measure 0.49 to 0.60 eV. So a low calculated electron barrier on Ge, or a high one for holes, is probably not a real contact's.", "notes": ["every interface is clean and at 0 K; the search lets the outer 3 to 4 Å of each crystal mix, which for a reactive metal can take up most or all of the contact, as that may be only 11 Å thick", "the search is short and can miss the lowest arrangement, and the barriers have no image lowering or band bending", "the k-mesh is shifted to leave out the zone's centre, so states at a band's very edge aren't sampled; a negative barrier means that the Fermi level lies in the band, and its size is rough", "VASP supplied the band edges' small steps from the k-mesh to the true extrema, and the spin–orbit shift"], "caution": "Some of these results are doubtful; see the notes after them.", "electron_barrier_eV": 0.42, "hole_barrier_eV": 0.23, "hse06_band_gap_eV": 0.65, "interface_energy_J_per_m2": 0.28, "interface_energy_with_no_reservoir_J_per_m2": 0.92, "values_are": "means over the cells", "cells_without_a_result": 0, "barrier_standard_error_eV": 0.1, "barrier_standard_error_is": "from the 0.14 eV by which such a contact's cells usually scatter", "chemical_potentials_against_the_elements_eV": {"Ge": 0.0, "Y": -1.33, "Ir": -0.66}, "cells": [{"contact_face": "(100)", "contact_strains_percent": [6.5, 0.4], "area_angstrom2": 91.1, "formula": "Ge101Ir47Y29", "electron_barrier_eV": 0.42, "hole_barrier_eV": 0.23, "interface_energy_J_per_m2": 0.27, "k_mesh": [4, 2, 1], "largest_force_eV_per_angstrom": 0.115, "relaxation_settled": true, "thickest_mixed_layer_angstrom": 2.4, "contact_atoms": 76, "contact_atoms_over_3.6_angstrom_from_the_semiconductors": 45, "structure_from_the_learned_potential": {"lattice_angstrom": [[-8.027, 0.0, 0.0], [-4.013, -11.351, 0.0], [-2.079, -5.519, 40.948]], "species": ["Ir", "Ir", "Ir", "Ir", "Ir", "Ir", "Y", "Y", "Y", "Ir", "Ir", "Ir", "Ir", "Ir", "Ir", "Ge", "Y", "Y", "Ge", "Ge", "Ge", "Ge", "Y", "Ge", "Y", "Ge", "Ge", "Ge", "Ge", "Ge", "Ge", "Ge", "Ge", "Ge", "Ge", "Ge", "Ge", "Ge", "Ge", "Ge", "Ge", "Ge", "Ge", "Ge", "Ge", "Ge", "Ge", "Ge", "Ge", "Ge", "Ge", "Ge", "Ge", "Ge", "Ge", "Ge", "Ge", "Ge", "Ge", "Ge", "Ge", "Ge", "Ge", "Ge", "Ge", "Ge", "Ge", "Ge", "Ge", "Ge", "Ge", "Ge", "Ge", "Ge", "Ge", "Ge", "Ge", "Ge", "Ge", "Ge", "Ge", "Ge", "Ge", "Ge", "Ge", "Ge", "Ge", "Ge", "Ge", "Ge", "Ge", "Ge", "Ge", "Ge", "Ge", "Ge", "Ge", "Ge", "Ge", "Ge", "Ge", "Ge", "Ge", "Ge", "Ge", "Ge", "Ge", "Ge", "Ge", "Ge", "Ge", "Ge", "Ge", "Y", "Ge", "Y", "Ge", "Ge", "Ge", "Ge", "Y", "Y", "Ge", "Ir", "Ir", "Ir", "Ir", "Ir", "Ge", "Y", "Y", "Y", "Ir", "Ir", "Ir", "Ir", "Ir", "Ir", "Y", "Y", "Y", "Ir", "Ir", "Ir", "Ir", "Ir", "Ir", "Y", "Y", "Y", "Ir", "Ir", "Ir", "Ir", "Ir", "Ir", "Y", "Y", "Y", "Ir", "Ir", "Ir", "Ir", "Ir", "Ir", "Y", "Y", "Y", "Ir", "Ir", "Ir", "Ir", "Ir", "Ir", "Y", "Y", "Y"], "cartesian_positions_angstrom": [[-7.937, -9.108, -15.947], [-3.988, -5.188, -15.923], [-5.858, -10.876, -15.96], [-9.969, -7.087, -15.914], [-7.935, -1.422, -15.79], [-6.041, -3.372, -15.757], [-7.117, -6.28, -15.158], [-2.986, -2.356, -15.102], [-10.781, -9.905, -14.977], [-7.85, -11.059, -14.211], [-5.855, -9.007, -14.194], [-4.096, -7.109, -14.13], [-2.089, -5.03, -14.004], [-5.923, -1.401, -13.916], [-8.02, -3.201, -13.692], [-9.79, -7.43, -13.477], [-1.003, -0.368, -13.172], [-4.952, -4.354, -13.114], [-6.081, -7.035, -12.556], [-8.064, -5.427, -12.491], [-3.984, -1.274, -12.288], [-2.115, -3.192, -12.268], [-7.894, -9.24, -12.19], [-6.859, -2.202, -11.774], [-3.922, -8.323, -11.46], [-5.902, -10.127, -10.136], [-4.075, -5.657, -10.17], [-7.828, -0.271, -10.155], [-9.937, -9.997, -10.111], [-6.083, -4.08, -10.04], [-3.949, -0.179, -10.011], [-8.114, -5.489, -10.018], [-2.129, -4.166, -9.97], [-6.0, -8.603, -8.115], [-4.053, -7.058, -8.086], [-10.06, -8.551, -8.077], [-8.024, -7.125, -8.104], [-8.002, -1.414, -8.002], [-1.996, -2.796, -7.981], [-6.016, -2.824, -7.973], [-4.009, -1.454, -7.954], [-10.033, -9.932, -6.02], [-6.02, -9.932, -6.02], [-6.02, -4.257, -6.02], [-2.007, -4.257, -6.02], [-8.027, -5.676, -6.02], [-4.013, -5.676, -6.02], [-8.027, -11.351, -6.02], [-4.013, -11.351, -6.02], [-8.027, -7.095, -4.013], [-4.013, -7.095, -4.013], [-4.013, -1.419, -4.013], [-8.027, -1.419, -4.013], [-6.02, -2.838, -4.013], [-2.007, -2.838, -4.013], [-6.02, -8.514, -4.013], [-10.033, -8.514, -4.013], [-6.02, -4.257, -2.007], [-2.007, -4.257, -2.007], [-6.02, -9.932, -2.007], [-10.033, -9.932, -2.007], [-8.027, -11.351, -2.007], [-4.013, -11.351, -2.007], [-4.013, -5.676, -2.007], [-8.027, -5.676, -2.007], [-4.013, -1.419, 0.0], [-8.027, -1.419, 0.0], [-4.013, -7.095, 0.0], [-8.027, -7.095, 0.0], [-6.02, -8.514, 0.0], [-10.033, -8.514, 0.0], [-2.007, -2.838, 0.0], [-6.02, -2.838, 0.0], [-6.02, -9.932, 2.007], [-10.033, -9.932, 2.007], [-2.007, -4.257, 2.007], [-6.02, -4.257, 2.007], [-4.013, -5.676, 2.007], [-8.027, -5.676, 2.007], [-4.013, -11.351, 2.007], [-8.027, -11.351, 2.007], [-4.013, -7.095, 4.013], [-8.027, -7.095, 4.013], [-8.027, -1.419, 4.013], [-4.013, -1.419, 4.013], [-2.007, -2.838, 4.013], [-6.02, -2.838, 4.013], [-10.033, -8.514, 4.013], [-6.02, -8.514, 4.013], [-2.007, -4.257, 6.02], [-6.02, -4.257, 6.02], [-10.033, -9.932, 6.02], [-6.02, -9.932, 6.02], [-4.013, -11.351, 6.02], [-8.027, -11.351, 6.02], [-8.027, -5.676, 6.02], [-4.013, -5.676, 6.02], [-4.007, -7.114, 7.982], [-8.059, -7.108, 7.978], [-6.03, -8.482, 7.974], [-10.029, -8.515, 8.001], [-5.99, -2.841, 8.085], [-8.04, -1.446, 8.096], [-2.043, -2.903, 8.091], [-3.967, -1.35, 8.107], [-5.908, -9.789, 10.01], [-9.88, -9.894, 10.007], [-6.129, -4.412, 10.056], [-8.206, -5.782, 10.021], [-11.933, -11.24, 10.064], [-4.15, -5.934, 10.116], [-2.17, -4.275, 10.176], [-7.9, -11.355, 10.223], [-4.134, -2.562, 11.755], [-5.083, -7.97, 11.675], [-8.202, -2.976, 12.001], [-9.98, -8.85, 12.264], [-8.204, -6.892, 12.258], [-4.007, -11.225, 12.58], [-5.924, -4.817, 12.668], [-7.056, -10.051, 13.097], [-3.121, -6.037, 13.152], [-6.243, -1.617, 13.578], [-6.146, -7.085, 13.697], [-4.064, -8.9, 13.708], [-8.107, -5.05, 13.961], [-9.857, -10.584, 14.026], [-3.802, -1.419, 14.248], [-2.083, -3.212, 14.252], [-8.983, -7.887, 15.035], [-0.95, -0.458, 15.164], [-5.09, -4.013, 15.205], [-4.079, -6.986, 15.748], [-6.0, -8.88, 15.76], [-2.073, -5.096, 15.869], [-6.042, -1.224, 15.98], [-8.016, -10.729, 15.953], [-8.075, -3.224, 15.942], [-11.029, -9.775, 16.752], [-7.026, -6.041, 16.805], [-3.038, -2.209, 17.021], [-6.006, -10.685, 17.733], [-10.123, -7.0, 17.669], [-6.098, -3.17, 17.777], [-8.017, -1.275, 17.781], [-7.984, -8.807, 17.7], [-4.065, -5.138, 17.714], [-5.022, -7.924, 18.6], [-9.046, -4.164, 18.621], [-5.047, -0.286, 18.711], [-2.019, -1.252, 19.598], [-10.04, -8.842, 19.549], [-6.022, -5.085, 19.558], [-4.032, -10.73, 19.57], [-8.072, -6.953, 19.549], [-4.047, -3.204, 19.58], [-7.042, -9.763, 20.478], [-3.029, -6.033, 20.467], [-7.058, -2.242, 20.484], [-10.06, -10.727, 21.398], [-6.025, -6.964, 21.361], [-2.018, -3.202, 21.369], [-4.03, -1.277, 21.404], [-4.054, -8.856, 21.395], [-8.051, -5.057, 21.353], [-9.073, -7.931, 22.324], [-5.023, -4.125, 22.311], [-1.028, -0.296, 22.29], [-6.084, -1.292, 23.169], [-6.11, -8.811, 23.234], [-1.948, -5.122, 23.233], [-8.073, -10.71, 23.236], [-3.994, -6.985, 23.22], [-8.05, -3.175, 23.223], [-11.08, -9.764, 24.181], [-7.082, -6.027, 24.052], [-2.949, -2.243, 24.076]]}, "structure_relaxed_in_r2scan": {"lattice_angstrom": [[-8.027, 0.0, 0.0], [-4.013, -11.351, 0.0], [-2.075, -5.505, 40.919]], "species": ["Ir", "Ir", "Ir", "Ir", "Ir", "Ir", "Y", "Y", "Y", "Ir", "Ir", "Ir", "Ir", "Ir", "Ir", "Ge", "Y", "Y", "Ge", "Ge", "Ge", "Ge", "Y", "Ge", "Y", "Ge", "Ge", "Ge", "Ge", "Ge", "Ge", "Ge", "Ge", "Ge", "Ge", "Ge", "Ge", "Ge", "Ge", "Ge", "Ge", "Ge", "Ge", "Ge", "Ge", "Ge", "Ge", "Ge", "Ge", "Ge", "Ge", "Ge", "Ge", "Ge", "Ge", "Ge", "Ge", "Ge", "Ge", "Ge", "Ge", "Ge", "Ge", "Ge", "Ge", "Ge", "Ge", "Ge", "Ge", "Ge", "Ge", "Ge", "Ge", "Ge", "Ge", "Ge", "Ge", "Ge", "Ge", "Ge", "Ge", "Ge", "Ge", "Ge", "Ge", "Ge", "Ge", "Ge", "Ge", "Ge", "Ge", "Ge", "Ge", "Ge", "Ge", "Ge", "Ge", "Ge", "Ge", "Ge", "Ge", "Ge", "Ge", "Ge", "Ge", "Ge", "Ge", "Ge", "Ge", "Ge", "Ge", "Ge", "Ge", "Y", "Ge", "Y", "Ge", "Ge", "Ge", "Ge", "Y", "Y", "Ge", "Ir", "Ir", "Ir", "Ir", "Ir", "Ge", "Y", "Y", "Y", "Ir", "Ir", "Ir", "Ir", "Ir", "Ir", "Y", "Y", "Y", "Ir", "Ir", "Ir", "Ir", "Ir", "Ir", "Y", "Y", "Y", "Ir", "Ir", "Ir", "Ir", "Ir", "Ir", "Y", "Y", "Y", "Ir", "Ir", "Ir", "Ir", "Ir", "Ir", "Y", "Y", "Y", "Ir", "Ir", "Ir", "Ir", "Ir", "Ir", "Y", "Y", "Y"], "cartesian_positions_angstrom": [[-7.941, -9.091, -15.955], [-4.065, -5.174, -15.884], [-5.885, -10.899, -15.954], [-9.95, -7.134, -15.904], [-7.969, -1.411, -15.794], [-6.037, -3.38, -15.776], [-7.119, -6.27, -15.132], [-2.986, -2.358, -15.066], [-10.782, -9.907, -14.949], [-7.833, -11.037, -14.21], [-5.865, -9.001, -14.209], [-4.097, -7.08, -14.126], [-2.11, -5.024, -14.069], [-5.981, -1.388, -13.948], [-7.951, -3.263, -13.737], [-9.811, -7.422, -13.442], [-1.003, -0.372, -13.13], [-4.95, -4.349, -13.088], [-6.074, -7.054, -12.543], [-8.123, -5.49, -12.495], [-4.045, -1.264, -12.329], [-2.073, -3.182, -12.315], [-7.89, -9.228, -12.159], [-6.863, -2.207, -11.792], [-3.928, -8.322, -11.417], [-5.884, -10.122, -10.132], [-4.084, -5.65, -10.183], [-7.828, -0.284, -10.129], [-9.937, -10.006, -10.11], [-6.074, -4.049, -10.032], [-3.936, -0.186, -10.04], [-8.108, -5.456, -10.02], [-2.141, -4.137, -10.011], [-5.99, -8.595, -8.102], [-4.044, -7.051, -8.084], [-10.05, -8.551, -8.084], [-8.022, -7.118, -8.128], [-8.001, -1.43, -7.982], [-1.998, -2.804, -7.992], [-6.006, -2.816, -7.958], [-4.001, -1.445, -7.957], [-10.033, -9.932, -6.02], [-6.02, -9.932, -6.02], [-6.02, -4.257, -6.02], [-2.007, -4.257, -6.02], [-8.027, -5.676, -6.02], [-4.013, -5.676, -6.02], [-8.027, -11.351, -6.02], [-4.013, -11.351, -6.02], [-8.027, -7.095, -4.013], [-4.013, -7.095, -4.013], [-4.013, -1.419, -4.013], [-8.027, -1.419, -4.013], [-6.02, -2.838, -4.013], [-2.007, -2.838, -4.013], [-6.02, -8.514, -4.013], [-10.033, -8.514, -4.013], [-6.02, -4.257, -2.007], [-2.007, -4.257, -2.007], [-6.02, -9.932, -2.007], [-10.033, -9.932, -2.007], [-8.027, -11.351, -2.007], [-4.013, -11.351, -2.007], [-4.013, -5.676, -2.007], [-8.027, -5.676, -2.007], [-4.013, -1.419, 0.0], [-8.027, -1.419, 0.0], [-4.013, -7.095, 0.0], [-8.027, -7.095, 0.0], [-6.02, -8.514, 0.0], [-10.033, -8.514, 0.0], [-2.007, -2.838, 0.0], [-6.02, -2.838, 0.0], [-6.02, -9.932, 2.007], [-10.033, -9.932, 2.007], [-2.007, -4.257, 2.007], [-6.02, -4.257, 2.007], [-4.013, -5.676, 2.007], [-8.027, -5.676, 2.007], [-4.013, -11.351, 2.007], [-8.027, -11.351, 2.007], [-4.013, -7.095, 4.013], [-8.027, -7.095, 4.013], [-8.027, -1.419, 4.013], [-4.013, -1.419, 4.013], [-2.007, -2.838, 4.013], [-6.02, -2.838, 4.013], [-10.033, -8.514, 4.013], [-6.02, -8.514, 4.013], [-2.007, -4.257, 6.02], [-6.02, -4.257, 6.02], [-10.033, -9.932, 6.02], [-6.02, -9.932, 6.02], [-4.013, -11.351, 6.02], [-8.027, -11.351, 6.02], [-8.027, -5.676, 6.02], [-4.013, -5.676, 6.02], [-3.992, -7.11, 7.981], [-8.05, -7.106, 7.976], [-6.018, -8.474, 7.966], [-10.019, -8.523, 8.01], [-5.988, -2.83, 8.091], [-8.036, -1.445, 8.102], [-2.035, -2.89, 8.058], [-3.96, -1.35, 8.102], [-5.9, -9.78, 10.004], [-9.87, -9.891, 10.03], [-6.101, -4.431, 10.062], [-8.188, -5.792, 10.032], [-11.924, -11.242, 10.066], [-4.098, -5.923, 10.117], [-2.141, -4.244, 10.142], [-7.895, -11.381, 10.238], [-4.129, -2.616, 11.828], [-5.044, -8.005, 11.694], [-8.228, -2.974, 12.027], [-9.999, -8.862, 12.3], [-8.184, -6.882, 12.274], [-3.985, -11.223, 12.582], [-6.008, -4.866, 12.693], [-7.054, -10.051, 13.065], [-3.128, -6.057, 13.167], [-6.274, -1.583, 13.565], [-6.118, -7.13, 13.7], [-4.095, -8.953, 13.764], [-8.18, -5.062, 14.013], [-9.786, -10.577, 14.072], [-3.83, -1.408, 14.293], [-2.124, -3.233, 14.226], [-8.971, -7.882, 15.002], [-0.966, -0.465, 15.148], [-5.121, -3.994, 15.182], [-4.071, -6.986, 15.767], [-6.033, -8.908, 15.79], [-2.154, -5.099, 15.869], [-6.096, -1.223, 15.98], [-7.991, -10.709, 15.962], [-8.054, -3.204, 15.934], [-11.035, -9.774, 16.711], [-7.014, -6.05, 16.749], [-3.05, -2.205, 16.989], [-6.018, -10.69, 17.769], [-10.126, -6.995, 17.676], [-6.102, -3.155, 17.803], [-8.009, -1.265, 17.816], [-8.0, -8.804, 17.712], [-4.081, -5.152, 17.737], [-5.031, -7.925, 18.583], [-9.04, -4.163, 18.598], [-5.061, -0.281, 18.694], [-2.02, -1.279, 19.58], [-10.069, -8.849, 19.524], [-6.062, -5.077, 19.539], [-4.048, -10.714, 19.578], [-8.064, -6.949, 19.525], [-4.036, -3.19, 19.552], [-7.044, -9.764, 20.472], [-3.029, -6.025, 20.454], [-7.078, -2.235, 20.485], [-10.066, -10.712, 21.389], [-6.054, -6.955, 21.358], [-2.04, -3.19, 21.382], [-4.03, -1.278, 21.399], [-4.036, -8.841, 21.391], [-8.046, -5.084, 21.367], [-9.078, -7.93, 22.323], [-5.031, -4.119, 22.285], [-1.045, -0.281, 22.299], [-6.08, -1.288, 23.14], [-6.082, -8.808, 23.213], [-1.953, -5.123, 23.206], [-8.073, -10.698, 23.188], [-4.002, -6.966, 23.2], [-8.079, -3.15, 23.18], [-11.094, -9.767, 24.19], [-7.095, -6.026, 24.08], [-2.942, -2.24, 24.084]]}}, {"contact_face": "(100)", "contact_strains_percent": [6.5, 0.4], "area_angstrom2": 91.1, "formula": "Ge104Ir47Y29", "electron_barrier_eV": 0.43, "hole_barrier_eV": 0.22, "interface_energy_J_per_m2": 0.29, "rough_electron_barriers_at_the_semiconductors_upper_and_lower_faces_from_the_field_in_its_middle_eV": [0.37, 0.49], "depth_of_the_deepest_atom_whose_bonding_differs_from_the_bulks_angstrom": 3.8, "k_mesh": [6, 2, 1], "largest_force_eV_per_angstrom": 0.116, "relaxation_settled": true, "thickest_mixed_layer_angstrom": 1.9, "contact_atoms": 76, "contact_atoms_over_3.6_angstrom_from_the_semiconductors": 48, "structure_from_the_learned_potential": {"lattice_angstrom": [[0.0, 5.676, 0.0], [-16.053, 0.0, 0.0], [-1.826, 1.524, 41.014]], "species": ["Ir", "Ir", "Ir", "Ir", "Ir", "Ir", "Y", "Y", "Y", "Ge", "Ir", "Ir", "Ir", "Ir", "Ir", "Y", "Y", "Y", "Ge", "Ge", "Ge", "Ge", "Ge", "Ge", "Ge", "Ge", "Ge", "Ge", "Ge", "Ge", "Ge", "Ge", "Ge", "Ge", "Ge", "Ge", "Ge", "Ge", "Ge", "Ge", "Ge", "Ge", "Ge", "Ge", "Ge", "Ge", "Ge", "Ge", "Ge", "Ge", "Ge", "Ge", "Ge", "Ge", "Ge", "Ge", "Ge", "Ge", "Ge", "Ge", "Ge", "Ge", "Ge", "Ge", "Ge", "Ge", "Ge", "Ge", "Ge", "Ge", "Ge", "Ge", "Ge", "Ge", "Ge", "Ge", "Ge", "Ge", "Ge", "Ge", "Ge", "Ge", "Ge", "Ge", "Ge", "Ge", "Ge", "Ge", "Ge", "Ge", "Ge", "Ge", "Ge", "Ge", "Ge", "Ge", "Ge", "Ge", "Ge", "Ge", "Ge", "Ge", "Ge", "Ge", "Ge", "Ge", "Ge", "Ge", "Ge", "Ge", "Ge", "Ge", "Ge", "Ge", "Y", "Y", "Ge", "Ge", "Ge", "Ge", "Ge", "Ge", "Ge", "Y", "Y", "Y", "Ir", "Ir", "Ir", "Ir", "Ir", "Ir", "Y", "Y", "Y", "Ir", "Ir", "Ir", "Ir", "Ir", "Ir", "Y", "Y", "Y", "Ir", "Ir", "Ir", "Ir", "Ir", "Ir", "Y", "Y", "Y", "Ir", "Ir", "Ir", "Ir", "Ir", "Ir", "Y", "Y", "Y", "Ir", "Ir", "Ir", "Ir", "Ir", "Ir", "Y", "Y", "Y", "Ir", "Ir", "Ir", "Ir", "Ir", "Ir", "Y", "Y", "Y"], "cartesian_positions_angstrom": [[-12.223, 4.781, -15.749], [-6.899, 1.794, -15.832], [-1.533, 4.675, -15.785], [-6.854, 4.725, -15.824], [-1.547, 1.897, -15.769], [-12.242, 1.978, -15.729], [-4.153, 0.43, -15.145], [-14.95, 0.489, -15.031], [-9.554, 0.461, -15.055], [-5.527, 3.192, -14.339], [-3.083, 3.262, -13.981], [-10.852, 3.408, -13.841], [-13.527, 3.453, -13.762], [-0.369, 3.346, -13.737], [-7.928, 3.35, -13.627], [-12.221, 0.628, -13.046], [-6.809, 0.566, -13.079], [-1.648, 0.531, -13.001], [-14.914, 1.897, -12.39], [-9.49, 1.873, -12.405], [-15.043, 4.887, -12.334], [-9.402, 4.856, -12.315], [-4.32, 4.774, -12.315], [-1.937, 3.41, -11.794], [-12.146, 3.474, -11.674], [-6.524, 3.549, -11.613], [-8.027, 5.474, -10.124], [-12.055, 5.604, -10.085], [-15.986, 5.564, -10.065], [-6.076, 1.512, -10.103], [-1.921, 1.506, -10.076], [-3.976, 0.139, -10.092], [-14.065, 1.461, -10.052], [-10.003, 1.383, -10.014], [-4.01, 4.296, -8.089], [-14.036, 2.851, -8.029], [-10.044, 2.848, -8.038], [-12.045, 4.281, -8.024], [-6.018, 2.828, -8.031], [-2.009, 2.834, -8.022], [-0.006, 4.229, -8.016], [-8.019, 4.234, -8.01], [-14.047, 1.419, -6.02], [-10.033, 1.419, -6.02], [-6.02, 1.419, -6.02], [-2.007, 1.419, -6.02], [-12.04, 0.0, -6.02], [-8.027, 0.0, -6.02], [-4.013, 0.0, -6.02], [0.0, 0.0, -6.02], [-12.04, 4.257, -4.013], [-8.027, 4.257, -4.013], [-4.013, 4.257, -4.013], [0.0, 4.257, -4.013], [-10.033, 2.838, -4.013], [-6.02, 2.838, -4.013], [-2.007, 2.838, -4.013], [-14.047, 2.838, -4.013], [-10.033, 1.419, -2.007], [-6.02, 1.419, -2.007], [-2.007, 1.419, -2.007], [-14.047, 1.419, -2.007], [-8.027, 0.0, -2.007], [-4.013, 0.0, -2.007], [0.0, 0.0, -2.007], [-12.04, 0.0, -2.007], [-8.027, 4.257, 0.0], [-4.013, 4.257, 0.0], [0.0, 4.257, 0.0], [-12.04, 4.257, 0.0], [-6.02, 2.838, 0.0], [-2.007, 2.838, 0.0], [-14.047, 2.838, 0.0], [-10.033, 2.838, 0.0], [-6.02, 1.419, 2.007], [-2.007, 1.419, 2.007], [-14.047, 1.419, 2.007], [-10.033, 1.419, 2.007], [-4.013, 0.0, 2.007], [0.0, 0.0, 2.007], [-12.04, 0.0, 2.007], [-8.027, 0.0, 2.007], [-4.013, 4.257, 4.013], [0.0, 4.257, 4.013], [-12.04, 4.257, 4.013], [-8.027, 4.257, 4.013], [-2.007, 2.838, 4.013], [-14.047, 2.838, 4.013], [-10.033, 2.838, 4.013], [-6.02, 2.838, 4.013], [-2.007, 1.419, 6.02], [-14.047, 1.419, 6.02], [-10.033, 1.419, 6.02], [-6.02, 1.419, 6.02], [0.0, 0.0, 6.02], [-12.04, 0.0, 6.02], [-8.027, 0.0, 6.02], [-4.013, 0.0, 6.02], [-6.023, 2.863, 7.916], [-3.962, 4.138, 7.963], [-8.084, 4.138, 7.964], [-0.035, 4.254, 7.992], [-14.043, 2.892, 7.986], [-11.999, 4.255, 7.993], [-1.999, 2.661, 8.206], [-10.041, 2.657, 8.207], [-6.019, 1.362, 9.803], [-7.768, 5.344, 10.067], [-4.268, 5.346, 10.066], [-15.84, 0.011, 10.094], [-12.244, 0.012, 10.1], [-14.044, 1.736, 10.181], [-9.877, 0.65, 10.739], [-2.152, 0.646, 10.734], [-0.638, 2.979, 10.88], [-11.399, 2.975, 10.889], [-6.003, 2.119, 12.085], [-7.438, 4.733, 12.531], [-4.591, 4.731, 12.53], [-15.299, 4.922, 12.594], [-9.944, 4.794, 12.725], [-12.786, 4.928, 12.596], [-2.086, 4.792, 12.722], [-8.846, 1.946, 13.361], [-3.18, 1.944, 13.36], [-14.044, 2.005, 13.349], [-6.012, 0.59, 13.955], [-0.57, 3.302, 14.037], [-11.464, 3.302, 14.037], [-6.016, 3.38, 14.143], [-11.422, 0.522, 14.268], [-0.606, 0.519, 14.264], [-8.63, 4.808, 15.317], [-3.403, 4.806, 15.314], [-14.04, 4.847, 15.327], [-1.985, 2.03, 16.008], [-10.045, 2.03, 16.01], [-4.686, 1.93, 16.016], [-7.342, 1.931, 16.02], [-12.71, 2.049, 16.055], [-15.373, 2.045, 16.047], [-11.348, 4.829, 17.002], [-6.017, 4.822, 17.043], [-0.677, 4.828, 16.997], [-8.709, 0.602, 17.885], [-3.321, 0.605, 17.884], [-14.049, 0.614, 17.915], [-8.679, 3.364, 17.894], [-3.342, 3.363, 17.893], [-14.048, 3.384, 17.944], [-11.376, 1.994, 18.793], [-6.007, 1.982, 18.757], [-0.655, 1.997, 18.79], [-7.368, 4.832, 19.705], [-1.991, 4.817, 19.702], [-12.707, 4.842, 19.709], [-10.038, 4.826, 19.706], [-4.659, 4.835, 19.696], [-15.385, 4.86, 19.73], [-8.701, 1.98, 20.623], [-3.315, 1.982, 20.636], [-14.043, 2.019, 20.685], [-6.002, 3.372, 21.471], [-0.66, 3.433, 21.575], [-11.386, 3.443, 21.568], [-5.998, 0.596, 21.48], [-0.646, 0.578, 21.58], [-11.402, 0.541, 21.58], [-8.718, 4.811, 22.416], [-3.27, 4.815, 22.414], [-14.044, 4.869, 22.492], [-4.648, 1.984, 23.33], [-15.374, 2.04, 23.408], [-10.027, 1.95, 23.322], [-7.378, 1.979, 23.307], [-2.028, 1.974, 23.394], [-12.738, 2.057, 23.398], [-5.961, 4.81, 24.07], [-0.674, 4.848, 24.358], [-11.34, 4.824, 24.352]]}, "structure_relaxed_in_r2scan": {"lattice_angstrom": [[0.0, 5.676, 0.0], [-16.053, 0.0, 0.0], [-1.835, 1.515, 40.954]], "species": ["Ir", "Ir", "Ir", "Ir", "Ir", "Ir", "Y", "Y", "Y", "Ge", "Ir", "Ir", "Ir", "Ir", "Ir", "Y", "Y", "Y", "Ge", "Ge", "Ge", "Ge", "Ge", "Ge", "Ge", "Ge", "Ge", "Ge", "Ge", "Ge", "Ge", "Ge", "Ge", "Ge", "Ge", "Ge", "Ge", "Ge", "Ge", "Ge", "Ge", "Ge", "Ge", "Ge", "Ge", "Ge", "Ge", "Ge", "Ge", "Ge", "Ge", "Ge", "Ge", "Ge", "Ge", "Ge", "Ge", "Ge", "Ge", "Ge", "Ge", "Ge", "Ge", "Ge", "Ge", "Ge", "Ge", "Ge", "Ge", "Ge", "Ge", "Ge", "Ge", "Ge", "Ge", "Ge", "Ge", "Ge", "Ge", "Ge", "Ge", "Ge", "Ge", "Ge", "Ge", "Ge", "Ge", "Ge", "Ge", "Ge", "Ge", "Ge", "Ge", "Ge", "Ge", "Ge", "Ge", "Ge", "Ge", "Ge", "Ge", "Ge", "Ge", "Ge", "Ge", "Ge", "Ge", "Ge", "Ge", "Ge", "Ge", "Ge", "Ge", "Ge", "Y", "Y", "Ge", "Ge", "Ge", "Ge", "Ge", "Ge", "Ge", "Y", "Y", "Y", "Ir", "Ir", "Ir", "Ir", "Ir", "Ir", "Y", "Y", "Y", "Ir", "Ir", "Ir", "Ir", "Ir", "Ir", "Y", "Y", "Y", "Ir", "Ir", "Ir", "Ir", "Ir", "Ir", "Y", "Y", "Y", "Ir", "Ir", "Ir", "Ir", "Ir", "Ir", "Y", "Y", "Y", "Ir", "Ir", "Ir", "Ir", "Ir", "Ir", "Y", "Y", "Y", "Ir", "Ir", "Ir", "Ir", "Ir", "Ir", "Y", "Y", "Y"], "cartesian_positions_angstrom": [[-12.223, 4.908, -15.681], [-6.908, 1.736, -15.786], [-1.524, 4.65, -15.791], [-6.871, 4.758, -15.789], [-1.558, 1.849, -15.745], [-12.285, 1.969, -15.724], [-4.158, 0.412, -15.117], [-14.948, 0.49, -14.982], [-9.578, 0.494, -15.012], [-5.542, 3.186, -14.349], [-3.109, 3.304, -13.985], [-10.871, 3.384, -13.903], [-13.505, 3.454, -13.806], [-0.418, 3.322, -13.762], [-7.885, 3.336, -13.634], [-12.232, 0.643, -12.952], [-6.837, 0.575, -13.02], [-1.642, 0.565, -12.951], [-14.92, 1.951, -12.37], [-9.496, 1.917, -12.393], [-15.054, 4.835, -12.34], [-9.432, 4.787, -12.341], [-4.35, 4.773, -12.34], [-1.908, 3.468, -11.745], [-12.146, 3.449, -11.626], [-6.54, 3.573, -11.563], [-7.999, 5.477, -10.101], [-12.05, 5.579, -10.062], [-15.989, 5.554, -10.066], [-6.058, 1.533, -10.076], [-1.929, 1.516, -10.082], [-3.97, 0.11, -10.11], [-14.078, 1.433, -10.039], [-9.982, 1.36, -10.015], [-4.004, 4.298, -8.083], [-14.031, 2.847, -8.025], [-10.034, 2.846, -8.039], [-12.04, 4.265, -8.004], [-6.007, 2.842, -8.002], [-2.008, 2.836, -8.014], [-0.004, 4.223, -8.012], [-8.009, 4.236, -7.995], [-14.047, 1.419, -6.02], [-10.033, 1.419, -6.02], [-6.02, 1.419, -6.02], [-2.007, 1.419, -6.02], [-12.04, 0.0, -6.02], [-8.027, 0.0, -6.02], [-4.013, 0.0, -6.02], [0.0, 0.0, -6.02], [-12.04, 4.257, -4.013], [-8.027, 4.257, -4.013], [-4.013, 4.257, -4.013], [0.0, 4.257, -4.013], [-10.033, 2.838, -4.013], [-6.02, 2.838, -4.013], [-2.007, 2.838, -4.013], [-14.047, 2.838, -4.013], [-10.033, 1.419, -2.007], [-6.02, 1.419, -2.007], [-2.007, 1.419, -2.007], [-14.047, 1.419, -2.007], [-8.027, 0.0, -2.007], [-4.013, 0.0, -2.007], [0.0, 0.0, -2.007], [-12.04, 0.0, -2.007], [-8.027, 4.257, 0.0], [-4.013, 4.257, 0.0], [0.0, 4.257, 0.0], [-12.04, 4.257, 0.0], [-6.02, 2.838, 0.0], [-2.007, 2.838, 0.0], [-14.047, 2.838, 0.0], [-10.033, 2.838, 0.0], [-6.02, 1.419, 2.007], [-2.007, 1.419, 2.007], [-14.047, 1.419, 2.007], [-10.033, 1.419, 2.007], [-4.013, 0.0, 2.007], [0.0, 0.0, 2.007], [-12.04, 0.0, 2.007], [-8.027, 0.0, 2.007], [-4.013, 4.257, 4.013], [0.0, 4.257, 4.013], [-12.04, 4.257, 4.013], [-8.027, 4.257, 4.013], [-2.007, 2.838, 4.013], [-14.047, 2.838, 4.013], [-10.033, 2.838, 4.013], [-6.02, 2.838, 4.013], [-2.007, 1.419, 6.02], [-14.047, 1.419, 6.02], [-10.033, 1.419, 6.02], [-6.02, 1.419, 6.02], [0.0, 0.0, 6.02], [-12.04, 0.0, 6.02], [-8.027, 0.0, 6.02], [-4.013, 0.0, 6.02], [-6.019, 2.873, 7.898], [-3.962, 4.146, 7.958], [-8.076, 4.145, 7.958], [-0.044, 4.25, 8.006], [-14.045, 2.895, 7.979], [-11.993, 4.251, 8.005], [-2.017, 2.641, 8.195], [-10.022, 2.641, 8.194], [-6.02, 1.368, 9.768], [-7.793, 5.382, 10.042], [-4.244, 5.383, 10.043], [-15.836, 0.018, 10.125], [-12.253, 0.019, 10.126], [-14.044, 1.724, 10.152], [-9.893, 0.691, 10.74], [-2.143, 0.689, 10.74], [-0.626, 3.008, 10.831], [-11.41, 3.011, 10.829], [-6.021, 2.178, 12.044], [-7.437, 4.76, 12.499], [-4.603, 4.759, 12.498], [-15.322, 4.94, 12.63], [-9.988, 4.808, 12.72], [-12.76, 4.94, 12.635], [-2.053, 4.802, 12.717], [-8.875, 1.978, 13.375], [-3.166, 1.976, 13.37], [-14.043, 2.014, 13.361], [-6.019, 0.643, 13.897], [-0.561, 3.29, 14.053], [-11.471, 3.289, 14.058], [-6.02, 3.395, 14.15], [-11.411, 0.572, 14.291], [-0.625, 0.568, 14.284], [-8.622, 4.852, 15.284], [-3.416, 4.85, 15.283], [-14.045, 4.859, 15.324], [-2.006, 2.081, 16.004], [-10.032, 2.088, 16.021], [-4.688, 1.9, 16.001], [-7.35, 1.899, 16.0], [-12.725, 2.079, 16.06], [-15.364, 2.074, 16.053], [-11.341, 4.835, 16.97], [-6.017, 4.801, 17.012], [-0.695, 4.829, 16.96], [-8.689, 0.627, 17.903], [-3.328, 0.635, 17.909], [-14.051, 0.646, 17.956], [-8.659, 3.347, 17.899], [-3.364, 3.328, 17.904], [-14.052, 3.312, 18.003], [-11.378, 1.996, 18.784], [-6.003, 1.972, 18.716], [-0.667, 1.993, 18.782], [-7.375, 4.86, 19.695], [-1.986, 4.8, 19.65], [-12.695, 4.848, 19.666], [-10.043, 4.791, 19.668], [-4.657, 4.817, 19.678], [-15.397, 4.838, 19.672], [-8.712, 1.987, 20.603], [-3.3, 1.967, 20.638], [-14.052, 2.008, 20.69], [-5.994, 3.331, 21.401], [-0.681, 3.517, 21.63], [-11.372, 3.524, 21.622], [-6.009, 0.624, 21.407], [-0.662, 0.485, 21.619], [-11.401, 0.482, 21.614], [-8.705, 4.809, 22.4], [-3.29, 4.8, 22.391], [-14.048, 4.869, 22.501], [-4.666, 1.991, 23.279], [-15.369, 2.041, 23.311], [-9.999, 1.956, 23.244], [-7.39, 1.939, 23.234], [-2.044, 1.937, 23.341], [-12.758, 2.049, 23.311], [-5.96, 4.79, 24.055], [-0.691, 4.834, 24.403], [-11.321, 4.844, 24.391]]}}], "notes_on_the_results": {"notes": ["in all of its cells the two crystals have mixed, so the interface isn't abrupt: the barrier there is that of the mixed layer found, and not of the contact's own crystal and face, and the interface energy includes the heat of that reaction, as far as this thin cell and short search let it go", "the search could add or remove atoms at the chemical potentials given, as if from a reservoir, and the interface energy includes what that gained; had the two crystals been their only source, with pure elements left over, the same cells would give 0.92 J/m², or less if those elements reacted in turn"]}, "run_times": ["structure search with the learned potential PET-MAD, 3 runs (81 to 180 atoms): 485 to 899 s each on 16 vCPUs (Intel Xeon).", "r²SCAN relaxation in our DFT code, 2 runs (177 to 180 atoms): 131 to 581 s each on 60 vCPUs (AMD EPYC).", "r²SCAN single point in our DFT code (177 atoms): 313 s on 60 vCPUs (AMD EPYC).", "r²SCAN single point in our DFT code (180 atoms): 414 s on 60 vCPUs (Intel Xeon)."]}